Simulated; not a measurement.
{"formula": "V2Ni8As", "space_group": "C2/m", "property": "electric field gradients and quadrupole couplings", "method": {"name": "r²SCAN", "program": "our DFT code", "known_error": "In our tests on 74 crystals, none a known magnet or with a U, 83 quadrupole couplings lay typically 10% from the measured ones, but small ones can be far off, and in four salts with nearly degenerate d orbitals Fe's Mössbauer splittings were mostly 1.6 to 3 times too large."}, "notes": ["The gradients are for atoms at rest. Vzz is the tensor's principal value of largest size. A coupling is the size of eQVzz/h, for the isotope's tabulated quadrupole moment Q (Stone, IAEA, INDC(NDS)-0833, 2021). A site's number counts its element's sites in the structure's order.", "The gradient at Ni1, Ni2, Ni3 and Ni4 is less sure than the known error says. In our repeats of gradients over 0.3 × 10²¹ V/m² that passed our other checks, our DFT code's and VASP's sizes differed by over a quarter at 17 of 48 sites of Ni and 12 of 44 of Ir, against 4% of all others.", "The gradients are those of the magnetic state, whose order, uneven filling of the orbitals or slight distortion can give a site a gradient or an asymmetry that the structure's symmetry forbids. Where it makes a site's atoms differ, the largest is given. An NQR line leaves out the hyperfine field of that order, which would split it."], "caution": "Some of these results are doubtful; see the notes after them.", "structure": {"cell": {"a": 12.742, "b": 3.574, "c": 5.58, "beta": 105.01}, "sites": [["V", "4i", 0.2791, 0, 0.3501], ["Ni", "4i", 0.0921, 0, 0.4521], ["Ni", "4i", 0.1791, 0, 0.9101], ["Ni", "4i", 0.3547, 0, 0.8086], ["Ni", "4i", 0.4573, 0, 0.2727], ["As", "2a", 0, 0, 0]], "relaxed_in": "r²SCAN", "starting_structure": "a calculated one from the Alexandria database"}, "values": {"sites": {"V": {"Vzz_1e21_V_per_m2": 1.5, "asymmetry": 0.19, "isotope": "51V", "quadrupole_coupling_size_MHz": 1.89, "highest_NQR_line_MHz": 0.403}, "Ni1": {"Vzz_1e21_V_per_m2": 0.91, "asymmetry": 0.89, "isotope": "61Ni", "quadrupole_coupling_size_MHz": 3.58, "highest_NQR_line_MHz": 2.01}, "Ni2": {"Vzz_1e21_V_per_m2": -1.51, "asymmetry": 0.26, "isotope": "61Ni", "quadrupole_coupling_size_MHz": 5.93, "highest_NQR_line_MHz": 3.0}, "Ni3": {"Vzz_1e21_V_per_m2": -4.42, "asymmetry": 0.26, "isotope": "61Ni", "quadrupole_coupling_size_MHz": 17.3, "highest_NQR_line_MHz": 8.74}, "Ni4": {"Vzz_1e21_V_per_m2": -4.36, "asymmetry": 0.6, "isotope": "61Ni", "quadrupole_coupling_size_MHz": 17.1, "highest_NQR_line_MHz": 9.04}, "As": {"Vzz_1e21_V_per_m2": 4.31, "asymmetry": 0.03, "Vzz_axis": "at 62° to its shortest bond (to Ni)", "isotope": "75As", "quadrupole_coupling_size_MHz": 32.4, "highest_NQR_line_MHz": 16.2}}}, "ground_state": {"method": "r²SCAN", "program": "our DFT code", "energy_above_hull_meV_per_atom": 92, "magnetic_order": "antiferromagnetic"}, "notes_on_the_results": {"notes": ["By Löwdin's projections, As's p orbital along the axis of Vzz holds 1.27 electrons, and the two across it 1.31 each on average. These counts move charge from anions to cations, so they compare only between sites with like neighbours, and to about 0.03 electron. In our tests an imbalance of under 0.2 electron followed the gradient poorly.", "At V, Ni1, Ni2, Ni3 and Ni4, a coarser mesh of k-points may change the gradient by up to a quarter, or by 0.04 × 10²¹ V/m² where it is small.", "Where the asymmetry is near 1, Vzz's sign and axis say little.", "The remaining notes are on the crystal's structure and ground state.", "DFT often gives a metal weak moments that the real one lacks, so this one's may not be real."]}, "run_times": {"this_property": ["Our DFT code, r²SCAN single point with electric field gradients, 2 runs (22 atoms, spin-polarised): 2.2 min (400 k-points) and 3.4 min (800 k-points) on 16 vCPUs (AMD EPYC).", "Our DFT code, r²SCAN single point (22 atoms, 432 k-points, spin-polarised): 1.7 min on 16 vCPUs (AMD EPYC).", "Together these used 2.0 vCPU-hours."]}}